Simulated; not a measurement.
{"formula": "TaNb4C5", "space_group": "Immm", "property": "optical response and colour of a metal", "method": {"name": "r²SCAN", "program": "dft", "known_error": "In our tests on 21 metals, its reflectance near 633 nm missed the measured one by 4 percentage points in the median, but by 19 to 28 in copper, TiN and AuAl₂, and in an earlier test by 38 in VN."}, "notes": ["The spectrum is that of independent particles, without local fields or spin–orbit coupling. The free electrons' damping isn't calculated, but taken as 0.1 eV. The transitions between bands are smeared by 0.1 eV, and their lifetimes, which would smooth peaks and dips, are left out.", "A reflectance is a flat surface's at normal incidence, and the colour is that of its mirror reflection in daylight. They and ε are means over polarisations. The film is free-standing and has that mean ε, and the sunlight is AM1.5G. The sphere is far smaller than the wavelength, and a value for a range is a mean over photon energy. The dip is the lowest clear local minimum from 390 to 750 nm, and its place is only rough.", "The lowest plasmon is taken as the first energy at which ε₁ rises through zero with an ε₂ under 2, or under 5 if that zero is sharp. The strongest peak of energy loss can lie far higher. Over 8 eV ε₁ often grazes zero, so the plasmon can be many eV wide, and another zero could have counted. Its energy hasn't been tested against measurement."], "values": {"unscreened_plasma_energy_of_free_electrons_eV": 7.44, "least_unscreened_plasma_energy_over_polarisations_eV": 7.26, "polarisation_of_plasmon_and_onset": "none, as they are those of the mean ε", "lowest_plasmon_eV": 18.1, "interband_onset_eV": null, "reflectance_percent": {"450 nm": 33, "550 nm": 43, "633 nm": 51, "650 nm": 53}, "permittivity_at_633_nm": {"ε1": -3.5, "ε2": 9.7}, "dip_in_reflectance": {"wavelength_nm": 440, "reflectance_percent": 33}, "interband_ε2": {"0.5 eV": 23, "0.75 eV": 27, "1 eV": 11, "1.25 eV": 8.1, "1.5 eV": 8.6, "2 eV": 8.9, "3 eV": 8.2, "5 eV": 13}, "plasmonic_quality_−ε1/ε2_at_633_nm": 0.36, "colour_CIELAB": {"L*": 72, "a*": 3, "b*": 13, "C*": 13}, "sunlight_absorbed_by_an_opaque_piece_percent": 36, "daylight_through_a_10_nm_film_percent": 43, "width_of_hyperbolic_range_eV": 0.0, "absorption_of_a_small_sphere_in_water_um2_per_um3": {"400 to 700 nm": 21, "700 to 1350 nm": 5.8}, "mean_interband_ε2_from_800_to_2500_nm": 15}, "structure": {"cell": {"a": 3.164, "b": 4.479, "c": 15.839}, "sites": [["Ta", "2a", 0, 0, 0], ["Nb", "4i", 0, 0, 0.1999], ["Nb", "4i", 0, 0, 0.3994], ["C", "2d", 0.5, 0, 0.5], ["C", "4j", 0.5, 0, 0.0987], ["C", "4j", 0.5, 0, 0.2998]], "relaxed_in": "r²SCAN", "starting_structure": "a calculated one from the Alexandria database"}, "ground_state": {"method": "r²SCAN", "program": "dft", "energy_above_hull_meV_per_atom": 10, "magnetic_order": "none"}, "notes_on_the_results": {"notes": ["The free electrons' plasma energy is 7.44 eV (7.4 along a, 7.7 along b and 7.3 along c). The mean ε₁ first rises through zero at 2.37 eV, but with an ε₂ of 8.7 that is too damped to count as a plasmon. The lowest zero that is sharp, or has little loss, is the plasmon at 18.10 eV.", "Up to 8 eV, the mean ε₂ of the transitions between bands has a local peak of 17 at 3.8 eV. It is already over 1 at 0.3 eV, the lowest energy that is looked at, so no onset is given. A clear window, in which it stays under 1 just above the plasmon, is looked for only where the plasmon lies under 5 eV.", "Between 0.5 and 5 eV, a small sphere of it in water absorbs with its most prominent peak at 2.39 eV, where its cross-section for each volume is 25 μm² per μm³ and ε is 0.19 + 8.4i. By 5 eV that cross-section has risen further, to 37. The sphere's plasmon needs ε₁ near −3.5 and a small ε₂.", "From 5.70 eV to 5.77 eV, ε₁ is negative for one polarisation and positive for another. But to count as hyperbolic it has to be larger in size than ε₂ in both, and no such range is 0.05 eV wide. Within that stretch it comes nearest at 5.74 eV, where ε is −0.07 + 10i along a, 0.06 + 10i along b and 0.03 + 10i along c."]}, "run_times": {"this_property": ["r²SCAN single point with independent-particle optics (10 atoms, 560 k-points, 63 empty bands): 63 min on 4 vCPUs (AMD EPYC)."]}}